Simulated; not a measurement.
{"formula": "MnNpO4(OH)2", "space_group": "P-1", "property": "effective masses", "method": {"name": "r²SCAN without spin–orbit coupling or phonons, as the bare bands' conductivity masses, averaged over each edge's carriers at 300 K", "program": "The DFT code and BoltzTraP2 26.3.1", "known_error": "We have no test on magnets or on bands as narrow as its electrons', whose masses depend strongly on the functional, and whose real carriers often hop as small polarons."}, "notes": ["A carrier's mass is the harmonic mean over directions.", "The distance to the next band is the least at one k-point, among the states within 0.1 eV of the edge.", "A density-of-states mass is that of one band with both spins which would hold as many carriers.", "The moments are held in their order, which a real crystal may have lost at 300 K. Another order, even of nearly the same energy, can halve or double a heavy mass.", "Values are capped at 50 mₑ. A heavier mass is only rough, and the interpolation's noise can make it far too light.", "In reality an actinide's 5f bands are much changed by spin–orbit coupling and by correlation, which are left out, so the figures for any edge that is made of them are only a rough guide.", "Coordinates of k are in the reciprocal axes of the conventional cell.", "The remaining notes are on the crystal's structure and ground state.", "A partly filled 5f shell has several states in r²SCAN, and a calculation can end in one that is up to 0.1 eV per atom above the lowest, with another gap and another ranking of the magnetic orders.", "The ground state's moments on neptunium are the spins alone, without the orbital moments that spin–orbit coupling brings. The real moments on neptunium, and their order, may be quite different, or they may vanish.", "r²SCAN puts the filled 5f levels of neptunium too high and the empty ones too low, so the real gap may be much wider than r²SCAN's, as it was by 1.5 to 2 eV in our tests of three dioxides.", "The ground state's two gaps alone don't show whether spin–orbit coupling has inverted the bands.", "r²SCAN can choose the wrong magnetic order, or give one to a crystal that really has none."], "caution": "Some of these results are doubtful; see the notes after them.", "structure": {"cell": {"a": 4.919, "b": 5.001, "c": 5.501, "alpha": 63.91, "beta": 66.19, "gamma": 65.98}, "sites": [["Mn", "1a", 0, 0, 0], ["Np", "1h", 0.5, 0.5, 0.5], ["O", "2i", 0.0681, 0.7761, 0.7679], ["O", "2i", 0.2707, 0.5808, 0.2685], ["O", "2i", 0.3584, 0.128, 0.7589], ["H", "2i", 0.1218, 0.2568, 0.213]], "relaxed_in": "r²SCAN", "starting_structure": "a calculated one from the Alexandria database"}, "values": {"electron_mass_mₑ": "over 50", "electron_masses_by_direction_mₑ": {"at 12° from the normal to the ac plane": "over 50", "at 15° from the normal to the ab plane": "over 50", "at 12° from a": "over 50"}, "electron_density_of_states_mass_mₑ": 18, "effective_density_of_conduction_states_at_300_K_per_cm3": 2e+21, "conduction_bottom_at": "zone-boundary point k = (0, 0.5, 0)", "distance_to_the_next_conduction_band_of_its_spin_eV": 0.28, "distance_to_the_conduction_bottom_of_the_other_spin_eV": 0.1, "hole_mass_mₑ": 0.83, "hole_masses_by_direction_mₑ": {"at 8° from [1−11]": 0.35, "at 18° from [11−1]": 1.7, "at 21° from [1−1−1]": 5.9}, "hole_density_of_states_mass_mₑ": 0.88, "effective_density_of_valence_states_at_300_K_per_cm3": 2.1e+19, "valence_top_at": "zone-boundary point k = (0.5, 0, 0.5)", "distance_to_the_next_valence_band_of_its_spin_eV": 1.02, "distance_to_the_valence_top_of_the_other_spin_eV": 1.36}, "ground_state": {"method": "r²SCAN", "program": "dft", "energy_above_hull_meV_per_atom": 120, "magnetic_order": "ferromagnetic", "kind_of_order_is_decided_in_this_method": false}, "notes_on_the_results": {"notes": ["Spin–orbit coupling, which is left out, takes much of r²SCAN's gap, so the real masses may be far from these, and even several times lighter.", "Electrons, whose edge lies at the zone-boundary point k = (0, 0.5, 0): 55 mₑ at 12° from the normal to the ac plane, 86 at 15° from the normal to the ab plane and 130 at 12° from a, with a harmonic mean of 80. Their density-of-states mass, that of one band with both spins which would hold as many carriers as all their valleys do, is 18.5 mₑ. At the edge's own wavevector, the next band of its spin lies 0.29 eV higher. Among the states within 0.1 eV of the edge, that vertical distance falls to about 0.28 eV. The other spin's edge lies about 0.10 eV higher.", "The gap of these bands, 0.21 eV, is well under HSE06's, 2.10, so their edges may be other states than the real ones, or have other shapes.", "The real crystal may be a metal, without these band edges.", "The remaining notes are on the crystal's structure and ground state.", "The magnetic order is undecided, since the lowest states are too close to rank with confidence.", "The gap depends on the order: in r²SCAN and on the same k-points, another state, with opposed spins and no net moment, has a gap that is 0.14 eV wider."]}, "run_times": {"this_property": ["r²SCAN single point with band energies, 5 runs (10 atoms, 384 k-points, spin-polarised): from 28 s (bands at 320 k-points) to 57 s (bands at 304 k-points) on 16 vCPUs, summing to 3.9 min.", "BoltzTraP2, band interpolation and Boltzmann transport (10 atoms, 5 bands, 824 irreducible k-points): 28 s on 4 vCPUs (Intel Xeon).", "Together these used 64 vCPU-minutes."]}}